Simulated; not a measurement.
{"formula": "BaGaSnH", "space_group": "P3m1", "property": "point defect", "of": {"defect": "Cr on Ga's site"}, "method": {"name": "r²SCAN supercell at one k-point, searched from several starting structures in PBEsol, corrected for its size, and set against HSE06's band edges", "program": "VASP 6.6.1, with our DFT code for the band edges and the permittivity, and pydefect 0.10.1 for the correction", "known_error": "Twenty-nine levels of Ti to Cu, nearly all in tetrahedral semiconductors, were 0.2 eV from measured ones on average, but both in gaps of over 3.5 eV were 0.8 too high; formation energies were 0.5 eV off for Schottky and Frenkel pairs, nearly all in halides, and a like calculation of neutral oxygen vacancies was 0.8 eV off."}, "notes": ["Charges from +3 to −3 were calculated, in a supercell of 48 atoms whose images lie 10.6 Å apart. There, at one mean-value k-point, away from Γ, VASP relaxed 36 defect structures with PBEsol, and then, with r²SCAN, the best at each charge that the defect held. A relaxation stops, often at its first step in the second functional, once it is predicted to gain under 4 meV more in the first or 8 meV in the second, and that gain is counted. One that runs out of steps may have up to 50 meV left. The size correction (after Kumagai and Oba) uses a static permittivity of 16 to 22 by axis. Across a direct gap of only 0.55 eV that permittivity may be too large, and so the correction too small.", "The remaining notes are on the crystal's structure and ground state.", "With spin–orbit coupling a gap in r²SCAN is usually too narrow, so it needn't be nearer the real one than the gap without."], "caution": "Some of these results are doubtful; see the notes after them.", "values": {"host_band_gap_eV": 0.82, "stable_charges": [0, -1, -2], "transition_levels": [{"charges": "0/-1", "above_valence_band_eV": 0.04, "below_conduction_band_eV": 0.78}, {"charges": "-1/-2", "above_valence_band_eV": 0.77, "below_conduction_band_eV": 0.05}], "formation_energy_with_fermi_level_at_valence_band_top_eV": {"0": 1.47, "-1": 1.51, "-2": 2.27}, "formation_energy_with_fermi_level_in_mid_gap_eV": 1.1, "growth_for_these_energies": {"chemical_potentials_from_elements_at_0_K_eV": {"Cr": 0.0, "Ga": -0.33}, "in_equilibrium_with": ["elemental Cr", "solid BaSn from the Materials Project", "solid BaGaSn (structure by analogy)"]}, "unpaired_electrons": {"0": 3, "-1": 4, "-2": 5}}, "structure": {"cell": {"a": 4.561, "c": 5.387}, "sites": [["Ba", "1a", 0, 0, 0], ["Ga", "1b", "1/3", "2/3", 0.4172], ["Sn", "1c", "2/3", "1/3", 0.5419], ["H", "1b", "1/3", "2/3", 0.0985]], "relaxed_in": "r²SCAN", "starting_structure": "a calculated one from the Materials Project"}, "ground_state": {"method": "r²SCAN", "program": "our DFT code", "energy_above_hull_meV_per_atom": 0, "magnetic_order": "none"}, "notes_on_the_results": {"notes": ["Aligned by the mean electrostatic potential, HSE06's valence-band top lies 0.12 eV below r²SCAN's, and its conduction-band bottom 0.20 eV above r²SCAN's, whose gap is 0.50 eV with the supercell's settings. These values leave out spin–orbit coupling, which narrows the ground state's gap by 0.13 eV. Unless it is said below, a deep level stays put while those edges move, so its depth changes by that edge's shift.", "At a charge of 0 the hole has a wide orbital made of the band's own states, so that hole's energy is counted from the valence-band top, and moves with it from r²SCAN to HSE06.", "At a charge of 0, with three unpaired electrons and 85% of the atoms' spin on one Cr, it has 1 H at 1.70 Å, where Ga had 1 H at 1.72 Å. At a charge of −1, with four unpaired electrons and 90% of the atoms' spin on one Cr, it has 1 H at 1.71 Å, where Ga had 1 H at 1.72 Å. At a charge of −2, with five unpaired electrons and 90% of the atoms' spin on one Cr, it has 1 H at 1.84 Å and 1 Sn at 2.74 Å, where Ga had 1 H at 1.72 Å and 1 Sn at 2.72 Å.", "By these energies the crystal can't form from H₂ at 1000 K and 1 bar (−0.71 eV for H), so the growth that needs the least of that gas is taken, whether or not it is the best.", "Where Cr has a partly filled d or f shell, its levels are less sure, since r²SCAN misplaces such a shell. That near the conduction-band bottom, and at so high a charge, (−1/−2) may not lie in the gap at all, given the error of the correction for the cell's size.", "With the Fermi level at the valence-band top, the formation energy is 3.76 eV at a charge of +3, 3.10 eV at +2, 1.70 eV at +1 and 6.42 eV at −3. By these runs those charges are never stable, and in a larger cell the defect may not keep them.", "The level (−1/−2) lies inside r²SCAN's own conduction band, and would leave the gap if it moved with that edge to HSE06's. Only the nearest neighbours are listed, so longer bonds may be left out.", "The remaining notes are on the crystal's structure and ground state.", "At its size, the gap in r²SCAN is typically 20 to 40% too narrow, by our tests, and can be under half the real one."]}, "run_times": {"this_property": ["Our DFT code, r²SCAN single point (4 atoms, 5×5×5 k-mesh): 6 s on 4 vCPUs (Intel Xeon).", "Our DFT code, HSE06 single point (4 atoms, 144 k-points): 18 s on 16 vCPUs (Intel Xeon).", "Our DFT code, r²SCAN single point with band energies (4 atoms, 243 k-points, bands at 4 k-points): 8 s on 4 vCPUs (Intel Xeon).", "Our DFT code, r²SCAN DFPT Γ-point phonons, permittivity and Born charges with their ground state (4 atoms, 448 k-points, 1,183-point k-mesh for the density and further k-points of its own for the field's response): 34 s on 16 vCPUs (AMD EPYC).", "pydefect, finite-size charge corrections, 40 runs: 2 to 4 s each on 4 vCPUs, summing to 90 s.", "Its runs, timed or not, include those on the perfect crystal, and any on an element, but not those behind its hull of competing phases."]}}